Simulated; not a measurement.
{"formula": "Cs4Th2(P2S6)3", "space_group": "P-1", "property": "Bader charges", "method": {"name": "r²SCAN+rVV10, with Bader's analysis of the density", "program": "our DFT code", "known_error": "In our tests on over 100 crystals, our DFT code's and VASP's mean charges of an element differed by 0.01 e in the median, and by about 0.3 e at most, in perchlorates, where our DFT code's match a calculation with all the electrons."}, "notes": ["Sites are numbered by element in the order of the structure's list, and are given only where an element's atoms differ by 0.05 e or more.", "A Bader charge is not an oxidation state: in a salt it's usually smaller, and in an alloy it also counts how the atoms share the space.", "Our own script averages the atoms' charges, and gives any maximum of the density on a bond between two like atoms of a non-metal or metalloid to those atoms.", "The values leave out spin–orbit coupling.", "The remaining notes are on the crystal's structure and ground state.", "The gap in r²SCAN+rVV10 is typically 20 to 30% too narrow, by our tests."], "values": {"mean_charges_e": {"Cs": 0.84, "Th": 2.39, "P": 1.38, "S": -0.91}, "charges_of_unlike_sites_e": {"P1": 1.53, "P2": 1.45, "P3": 1.44, "P4": 1.32, "P5": 1.28, "P6": 1.29, "S1": -1.01, "S2": -1.0, "S3": -1.0, "S4": -0.86, "S5": -0.91, "S6": -0.89, "S7": -0.89, "S8": -0.93, "S9": -0.95, "S10": -0.91, "S11": -0.9, "S12": -0.92, "S13": -0.87, "S14": -0.92, "S15": -0.87, "S16": -0.9, "S17": -0.88, "S18": -0.83}, "mean_basin_volumes_Å3": {"Cs": 38.0, "Th": 20.5, "P": 10.8, "S": 30.1}}, "structure": {"cell": {"a": 12.304, "b": 12.456, "c": 12.501, "alpha": 114.53, "beta": 102.61, "gamma": 100.06}, "sites": [["Cs", "2i", 0.0994, 0.0662, 0.2596], ["Cs", "2i", 0.1247, 0.3523, 0.8961], ["Cs", "2i", 0.1681, 0.7294, 0.5538], ["Cs", "2i", 0.3515, 0.4269, 0.271], ["Th", "2i", 0.3528, 0.8205, 0.0027], ["Th", "2i", 0.3883, 0.2145, 0.6778], ["P", "2i", 0.2158, 0.0473, 0.9894], ["P", "2i", 0.2223, 0.3681, 0.5509], ["P", "2i", 0.2334, 0.6974, 0.1858], ["P", "2i", 0.2993, 0.5304, 0.7433], ["P", "2i", 0.3164, 0.0844, 0.8739], ["P", "2i", 0.3551, 0.8622, 0.3586], ["S", "2i", 0.1121, 0.1529, 0.0235], ["S", "2i", 0.1193, 0.4004, 0.4303], ["S", "2i", 0.1319, 0.5822, 0.2198], ["S", "2i", 0.1454, 0.8615, 0.8751], ["S", "2i", 0.1495, 0.2312, 0.5871], ["S", "2i", 0.155, 0.7725, 0.0863], ["S", "2i", 0.1718, 0.5811, 0.8108], ["S", "2i", 0.2027, 0.0549, 0.7136], ["S", "2i", 0.2637, 0.9674, 0.4465], ["S", "2i", 0.3377, 0.0718, 0.1414], ["S", "2i", 0.3548, 0.6321, 0.1089], ["S", "2i", 0.368, 0.3284, 0.5129], ["S", "2i", 0.3975, 0.4594, 0.8376], ["S", "2i", 0.3995, 0.6818, 0.7518], ["S", "2i", 0.4177, 0.97, 0.8629], ["S", "2i", 0.4266, 0.2586, 0.9503], ["S", "2i", 0.4442, 0.7863, 0.4492], ["S", "2i", 0.4647, 0.9395, 0.2892]], "relaxed_in": "r²SCAN+rVV10", "starting_structure": "a calculated one from the Materials Project"}, "ground_state": {"method": "r²SCAN+rVV10", "program": "our DFT code", "energy_above_hull_meV_per_atom": 0, "magnetic_order": "none"}, "run_times": {"this_property": ["Our DFT code, r²SCAN+rVV10 single point with Bader charges (60 atoms, 3×3×3 k-mesh): 91 s on 16 vCPUs (AMD EPYC)."]}}